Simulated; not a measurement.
{"material": "amorphous As₂₂Te₇₈", "family": "infrared chalcogenide glasses", "design": {"base": "Te", "second": "As", "second_percent": 22, "third": null, "third_percent": 0, "fourth": null, "fourth_percent": 0}, "nominal_atomic_percent": {"As": 22.0, "Te": 78.0}, "method": "One cell of this glass. A learned potential (a NEP) made a melt of about 100 atoms at 1400 K. The DFT code then cooled it on r²SCAN+rVV10's own forces, from 1200 to 300 K at 14 K/ps under 0.3 GPa, at Γ, with large-core PAW datasets, a cutoff of 300 eV, a smearing of 0.15 eV, steps of 12 fs and a loose convergence of the electrons. It then relaxed the atoms and the volume at 0 K, with its usual datasets. One cell's values scatter about the glass's. The load was chosen to bring six trial glasses near their measured densities when a learned potential cooled them. So fast a quench leaves more disorder than a real glass has, and the composition may really crystallise or unmix. The DFT code calculated the cells in r²SCAN+rVV10 at Γ, without spin. A cell counts as relaxed if no force is over 0.15 eV/Å. A learned potential proposes how the ions follow a strain or a field, and directions in which it slides are pinned. That can leave one cell's modulus a fifth too high. The moduli are Voigt's averages, an upper bound. Neighbours are counted within 0.4 Å of the sum of their covalent radii but not across four-membered rings, and their means are over the atoms. The mean bond length averages each kind of bond's median. The formation energy is from the elements' crystals, in the same build and at the same cutoff but on their own k-meshes, with no correction. The electrons' responses are plain r²SCAN's. ε∞ and the Born charges are by perturbation theory, on a shifted 2×2×2 mesh. The spectrum is the DFT code's, of independent electrons on a 2×2×2 mesh, with the empty bands raised by HSE06's shift. Tauc's line is fitted where α is 100,000 to 400,000 per cm. The index is at 1550 nm, from that spectrum alone. The index leaves out the defects' absorption, below the Tauc gap or under 0.25 eV in r²SCAN. From that cut up to the foot of the range of Tauc's fit, or to 0.2 eV above the cut if that is higher, ε₂ is capped by a curve of Tauc's form, (1 − cut/E)², which is scaled to meet the spectrum there, so that ε₂ falls to zero with no step. That shape is a choice. The cut, and the share of ε₂ that the cap keeps, are the whole glass's. A nearly gapless cell's index can be a fifth from the others'. In plain r²SCAN this cell's gap is 0.66 eV at Γ, but 0.59 eV on the spectrum's mesh, so a gap at Γ overstates its band gap.", "check_against_measurements": "None of these values has been checked against measurements.", "atoms_in_the_cell": {"As": 22, "Te": 78}, "density_g_per_cm3": 5.403, "youngs_modulus_gpa": null, "mean_coordination": 2.36, "mean_bond_length_angstrom": 2.732, "formation_energy_ev_per_atom": 0.12, "static_dielectric_constant": 28.135, "refractive_index": 4.34, "tauc_gap_ev": 0.733, "bulk_modulus_gpa": null, "shear_modulus_gpa": null, "electronic_dielectric_constant": 16.263, "hse06_gap_between_levels_at_gamma_ev": 0.969, "failures": [], "structure_relaxed_by_dft": {"cubic_cell_side_angstrom": 15.277, "positions_angstrom": {"As": [[6.607, 15.052, 1.606], [13.695, 6.405, 12.1], [3.775, 10.17, 13.893], [0.207, 13.219, 6.31], [13.379, 7.582, 9.893], [9.073, 6.345, 11.694], [10.18, 3.384, 9.046], [9.496, 7.226, 0.135], [1.472, 0.76, 6.357], [3.115, 8.078, 10.785], [10.809, 13.4, 10.103], [12.711, 0.234, 14.451], [14.208, 5.532, 8.693], [1.409, 9.999, 4.09], [1.951, 12.169, 3.098], [7.995, 13.225, 7.821], [0.059, 11.519, 8.133], [0.422, 6.367, 3.384], [2.26, 13.366, 12.002], [9.35, 15.243, 10.892], [2.353, 6.775, 4.94], [11.086, 5.332, 15.169]], "Te": [[6.175, 0.86, 14.497], [0.333, 14.623, 0.226], [7.807, 5.767, 14.011], [3.643, 2.261, 6.145], [14.192, 3.716, 1.508], [7.69, 13.967, 13.404], [10.428, 9.454, 3.788], [10.615, 7.833, 6.194], [13.085, 9.755, 5.522], [12.805, 1.095, 8.1], [6.739, 11.361, 4.378], [6.871, 1.762, 3.364], [9.213, 11.653, 6.026], [6.831, 8.062, 10.816], [11.214, 1.6, 11.717], [9.869, 0.89, 4.527], [9.325, 5.113, 3.08], [6.414, 9.813, 14.123], [11.699, 12.631, 12.46], [7.766, 9.189, 2.807], [4.122, 3.491, 15.145], [6.704, 6.363, 8.525], [9.417, 11.483, 11.237], [10.225, 8.876, 13.482], [4.582, 10.288, 7.889], [12.858, 9.081, 14.283], [3.373, 12.74, 14.39], [12.837, 14.568, 1.678], [14.306, 12.091, 4.278], [7.394, 12.044, 0.1], [11.758, 2.753, 2.65], [2.677, 7.194, 0.893], [14.946, 13.544, 9.74], [10.409, 1.511, 14.352], [6.166, 8.442, 6.643], [13.698, 6.065, 5.158], [12.739, 11.159, 7.912], [2.984, 3.916, 4.06], [7.017, 4.101, 6.188], [9.793, 3.961, 6.461], [1.458, 8.235, 6.927], [5.317, 1.97, 11.083], [7.186, 6.44, 4.398], [4.478, 11.617, 2.283], [2.59, 1.902, 2.121], [7.829, 3.514, 1.39], [9.621, 9.615, 8.092], [0.44, 11.819, 0.1], [6.206, 14.162, 6.148], [11.416, 5.007, 12.585], [2.668, 1.833, 10.454], [10.112, 14.141, 2.644], [13.403, 3.341, 4.971], [12.822, 11.625, 0.534], [5.024, 5.664, 1.264], [9.048, 1.053, 8.516], [3.72, 10.573, 11.3], [2.689, 12.665, 5.606], [13.386, 6.399, 0.526], [8.091, 4.147, 10.497], [14.686, 4.222, 10.941], [6.618, 11.559, 9.371], [15.134, 12.267, 12.201], [2.035, 5.692, 13.74], [14.955, 8.748, 2.522], [0.626, 0.58, 3.92], [4.791, 6.815, 12.416], [1.054, 8.001, 12.44], [15.126, 2.58, 7.538], [1.627, 0.572, 12.732], [3.658, 8.639, 3.548], [10.919, 6.926, 9.223], [4.165, 14.631, 2.48], [5.785, 14.513, 10.466], [14.454, 2.319, 14.401], [1.506, 6.047, 8.593], [12.313, 15.074, 5.764], [4.244, 14.625, 8.126]]}}, "notes_on_the_results": {"why_null": "Values of youngs_modulus_gpa, bulk_modulus_gpa and shear_modulus_gpa that aren't known to be sound are left out."}, "run_times": ["melt and quench on a learned NEP in LAMMPS, and an anneal on PET-MAD-S 1.6, of which only 4 hot melts are used here, 6 runs (100 atoms): 1,071 to 1,144 s each on 4 vCPUs (AMD EPYC).", "r²SCAN+rVV10 dynamics in the DFT code, for one of a quench's four stages, 16 runs (100 atoms): 166 to 213 s each on one H100.", "r²SCAN+rVV10 relaxation, 4 runs (100 atoms): 363 to 588 s each on 8 vCPUs (AMD EPYC, Intel Xeon).", "r²SCAN optical spectrum and HSE06 levels in the DFT code, 4 runs (100 atoms): 188 to 357 s each on 16 vCPUs (AMD EPYC, Intel Xeon).", "r²SCAN+rVV10 elastic constants in the DFT code, with the ions' moves proposed by the learned potential PET-MAD-S 1.6, 4 runs (100 atoms): 230 to 603 s each on 16 vCPUs (AMD EPYC, Intel Xeon).", "r²SCAN response to a field in the DFT code, 4 runs (100 atoms): 24 to 40 s each on one H100.", "r²SCAN+rVV10 force constants in the DFT code, along moves proposed by the learned potential PET-MAD-S 1.6, 4 runs (100 atoms): 198 to 295 s each on 16 vCPUs (AMD EPYC, Intel Xeon)."]}